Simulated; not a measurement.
{"formula": "ZrTaPt4", "space_group": "C2/m", "property": "plasma frequency and Fermi velocity", "method": {"name": "r²SCAN", "program": "The DFT code and BoltzTraP2 26.3.1", "known_error": "In our tests on 28 metals, its plasma frequencies missed the measured ones by 13% in the median and were mostly too high, most of all in the magnets Fe and FeSn, at 1.7 and 2.6 times the measured."}, "notes": ["BoltzTraP2 interpolated the bands from 614 irreducible k-points. The sums over the Fermi surface are at 300 K, without spin–orbit coupling. The plasma frequency is Drude's, unscreened. All electrons are taken to have one mean free path λ, which isn't calculated. Correlations that make electrons heavier are left out."], "structure": {"cell": {"a": 9.223, "b": 3.432, "c": 6.866, "beta": 111.84}, "sites": [["Zr", "2a", 0, 0, 0], ["Ta", "2c", 0, 0, 0.5], ["Pt", "4i", 0.3375, 0, 0.1814], ["Pt", "4i", 0.3415, 0, 0.6601]], "relaxed_in": "r²SCAN", "starting_structure": "a calculated one from the Alexandria database"}, "values": {"plasma_frequency_eV": 4.62, "rms_fermi_velocity_1e5_m_per_s": 7.07, "resistivity_times_mean_free_path_1e-16_ohm_m2": 17.0, "lowest_plasma_frequency_eV": 4.0, "highest_plasma_frequency_eV": 4.95, "resistivity_times_mean_free_path_along_best_axis_1e-16_ohm_m2": 14.7, "resistivity_times_mean_free_path_along_worst_axis_1e-16_ohm_m2": 23.1}, "ground_state": {"method": "r²SCAN", "program": "dft", "energy_above_hull_meV_per_atom": 22, "magnetic_order": "none"}, "notes_on_the_results": {"notes": ["The plasma frequency is 4.95 eV along b, 4.84 at 7° from c and 4.00 at 7° from the normal to the bc plane, with a root mean square of 4.62. On their own k-mesh, these sums have 0.27 states per eV and atom at the Fermi level.", "The resistivity times λ is 14.7 × 10⁻¹⁶ Ω m² along b, 15.3 at 4° from c and 23.1 at 4° from the normal to the bc plane, with a harmonic mean of 17.0."]}, "run_times": {"this_property": ["r²SCAN single point with band energies (6 atoms, 480 k-points, bands at 209 k-points): 25 s on 4 vCPUs (AMD EPYC).", "r²SCAN single point with band energies, 2 runs (6 atoms, 480 k-points): 10 s (bands at 320 k-points) and 11 s (bands at 614 k-points) on 16 vCPUs (AMD EPYC).", "BoltzTraP2, band interpolation and Boltzmann transport, 2 runs (6 atoms, 3 bands): 7 s (209 irreducible k-points) and 8 s (614 irreducible k-points) on 4 vCPUs (AMD EPYC).", "Together these used 8.3 vCPU-minutes."]}}